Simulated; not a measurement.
{"formula": "Sb3O7", "space_group": "Imma", "property": "orbital make-up of the electronic states", "method": {"name": "r²SCAN, with Löwdin's projections of the states", "program": "our DFT code", "known_error": "In our tests on 61 crystals, our DFT code and VASP agreed within 0.05 eV on a centre and 1 point on a share nine times in ten, but another choice of orbitals often changes a share by 10 to 60% of itself, and typically moves a centre by 0.1 eV, or by 0.3 for an early metal's d and 0.7 for a metal's p."}, "notes": ["Our DFT code projects the states on free atoms' orbitals, made orthogonal by Löwdin's method, and our own script averages over energy, so counts and shares are approximate.", "A shell's centre is the mean energy of the middle 80% of its filled states, over all its element's atoms, and its marks are the means around their 10% and 90% points. Its count includes its share of the bonds, so a formally empty shell has one too.", "What a shell has below the lowest energy that is counted, as in the 2s bands of N, O and F, is left out, so its count can be short.", "Energies are from the Fermi level, and states are counted down to −12 eV, or −17 for Sb 5s. A shell may have gaps between its marks, so its centre is a mean and needn't be a level. Weight in a distant band can pull a mark far out, and the centre too.", "Densities of states are of both spins, and are converged to about 5%, except beside narrow peaks and in dips. Those at the Fermi level are averaged over about 0.1 eV, so beside a steep edge they take in its tail.", "The rest of the states lies in shells that aren't named, such as most elements' outer s, or in no orbital, as between the atoms.", "These states are calculated without spin–orbit coupling, which would split Sb 5p."], "caution": "The crystal's structure or ground state is in some doubt; see the notes after the results.", "values": {"filled_shells": {"Sb 5s": {"electrons_per_atom": 0.9, "centre_eV": -9.01, "lower_mark_eV": -11.2, "upper_mark_eV": -1.8}, "Sb 5p": {"electrons_per_atom": 1.1, "centre_eV": -6.21, "lower_mark_eV": -8.5, "upper_mark_eV": -4.0}, "O 2p": {"electrons_per_atom": 5.0, "centre_eV": -4.15, "lower_mark_eV": -8.1, "upper_mark_eV": -2.1}}, "states_at_the_fermi_level_per_eV_per_atom": 0.055, "mean_states_per_eV_per_atom_in_ranges_from_the_fermi_level": {"−1.5 to 0 eV": 0.069, "−0.3 to 0 eV": 0.054, "0 to 0.3 eV": 0.052, "0 to 1.5 eV": 0.054}, "shares_at_the_fermi_level_percent": {"O 2p": 50, "Sb 5s": 36, "Sb 5p": 7, "the rest": 8}, "states_at_the_fermi_level_per_eV_per_atom_of_its_element": {"Sb 5s": 0.066, "Sb 5p": 0.012, "O 2p": 0.039}}, "structure": {"cell": {"a": 7.179, "b": 7.251, "c": 10.469}, "sites": [["Sb", "4a", 0, 0, 0], ["Sb", "4b", 0, 0, 0.5], ["Sb", "4c", 0.25, 0.25, 0.25], ["O", "4e", 0, 0.25, 0.187], ["O", "4e", 0, 0.25, 0.5645], ["O", "4e", 0, 0.25, 0.9275], ["O", "16j", 0.2164, 0.0567, 0.3826]], "relaxed_in": "r²SCAN", "starting_structure": "a calculated one from the Materials Project"}, "ground_state": {"method": "r²SCAN", "program": "our DFT code", "energy_above_hull_meV_per_atom": 126, "magnetic_order": "none"}, "notes_on_the_results": {"notes": ["Within 1.5 eV of the Fermi level the density of states, per eV and atom and averaged over about 0.1 eV, is highest (0.25) at the lower end of that range. Within 1.5 eV of the Fermi level it is lowest (0.021) at −1.30 eV.", "The remaining notes are on the crystal's structure and ground state.", "Learned potentials relaxed some other structures of this formula and put them higher, and DFT didn't calculate them, so one may still be lower.", "The ground state's bands, in r²SCAN, touch or overlap only slightly, and that functional can close a real gap."]}, "run_times": {"this_property": ["Our DFT code, r²SCAN single point with density of states (20 atoms, 6×6×6 k-mesh, 13×13×13 k-mesh for the density of states): 53 s on 16 vCPUs (AMD EPYC)."]}}